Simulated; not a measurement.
{"series": "In through sheets with no defect", "what_changes": "the sheet", "about": "These values are gathered from the members' own records, and the series may have further members that aren't given here. A pair of members is compared in the methods that have both. The methods disagree on it if two put it in opposite orders, each by more than any stated margin, and it's otherwise too close to tell if one is within that margin. Signs are counted likewise. A percentage is null where the mean size is within the margin. Agreement between methods doesn't show that they're right.", "quantities": [{"quantity": "the barrier for one neutral atom to pass through, from where it lands on the upper face (0 where it falls into the opening; a low one can hide a deep trap, as it leaves out the energy to get away), in eV", "methods_and_checks": ["Plane-wave PAW DFT in our DFT code, on a neutral, free-standing sheet. r²SCAN+rVV10 (in TaS₂ and NbS₂, rev-vdW-DF2) relaxed the minima and paths, which the learned potential PET-MAD-S 1.6 proposed, and the other functionals are single points at its structures. The barriers are unchecked, as we found no measured one for a metal's passage through a known opening. Against related measurements, mostly on supported sheets or bulk crystals, r²SCAN+rVV10 missed two of our marks. Taking a top under the free atom's energy plus 0.3 eV as passable, it gave 4 of 5 reported outcomes (3 of them inferred with DFT's help), but not the only one that was blocked, Au at bilayer silica. For K on graphene it gave a binding 46% (0.46 eV) stronger, and a height just over 7% lower, than those on graphite, against marks of 25% and 7%. It met our marks on 6 bond lengths in graphene's holes (1.2% off on average; 4 are EXAFS fits of N-doped carbon powders) and on adatoms' sites and magnetism (5 of 6 right, but not Co's site). The search can miss a lower path or minimum. A second one, with other random starts and twice the effort, moved 5 of 58 random cases' barriers by over 0.1 eV: one down by 0.4 eV (53%), and four up by 8 to 14%. Another learned potential led DFT to a barrier over 0.1 eV lower in 2 of 27 (by 4 to 5%), and to such a deeper minimum in 1 of 28 (by 7% of its binding). Cells about twice as large moved 10 barriers by 0.05 eV on average (1.5% of their mean, but 45% of the smallest), and their binding energies by up to 7%, though the cases that depend most on the k-mesh weren't among them. In 4 cases VASP, on the same structures, differed by up to 0.02 eV in the barrier (at most 8%) and up to 0.13 eV in the binding energy (29% of that one)."], "members": [{"member": "graphene", "note": "The finer k-mesh moved r²SCAN+rVV10's binding energy from 0.74 to 0.94 eV, so it probably depends on the cell's size too.", "r²SCAN+rVV10": 11.9, "HSE06+rVV10": 12.29, "rev-vdW-DF2": 11.85, "RPBE": 11.73}, {"member": "hexagonal bilayer SiO₂", "r²SCAN+rVV10": 1.29, "HSE06+rVV10": 1.38, "rev-vdW-DF2": 1.52, "RPBE": 2.26}, {"member": "monolayer 1H-MoSe₂", "r²SCAN+rVV10": 4.84, "HSE06+rVV10": 4.47, "rev-vdW-DF2": 4.99, "RPBE": 5.24}, {"member": "monolayer 1H-MoS₂", "r²SCAN+rVV10": 6.87, "HSE06+rVV10": 6.37, "rev-vdW-DF2": 6.95, "RPBE": 7.27}, {"member": "monolayer 1H-MoTe₂", "r²SCAN+rVV10": 2.99, "HSE06+rVV10": 2.58, "rev-vdW-DF2": 3.19, "RPBE": 3.34}, {"member": "monolayer 1H-TaS₂", "rev-vdW-DF2": 5.58, "r²SCAN+rVV10": 5.72, "RPBE": 5.55}, {"member": "monolayer 1H-WSe₂", "r²SCAN+rVV10": 5.38, "HSE06+rVV10": 5.21, "rev-vdW-DF2": 5.52, "RPBE": 5.81}, {"member": "monolayer 1T-HfSe₂", "note": "The finer k-mesh moved r²SCAN+rVV10's barrier from 4.12 to 4.72 eV, so it probably depends on the cell's size too. On that mesh the guest leaves a band partly filled, which at this coverage costs an energy that a lone atom wouldn't pay.", "r²SCAN+rVV10": 4.72, "HSE06+rVV10": 4.64, "rev-vdW-DF2": 4.42, "RPBE": 4.63}, {"member": "monolayer 1T-HfS₂", "note": "The finer k-mesh moved r²SCAN+rVV10's barrier from 5.31 to 5.75 eV, so it probably depends on the cell's size too. On that mesh the guest leaves a band partly filled, which at this coverage costs an energy that a lone atom wouldn't pay.", "r²SCAN+rVV10": 5.75, "HSE06+rVV10": 5.76, "rev-vdW-DF2": 5.45, "RPBE": 5.42}, {"member": "monolayer 1T-PtSe₂", "note": "A trap lies on the path, out of which the atom has to climb about 2.0 eV in r²SCAN+rVV10, more than the barrier from above. The finer k-mesh moved r²SCAN+rVV10's binding energy from 2.27 to 1.97 eV, so it probably depends on the cell's size too.", "r²SCAN+rVV10": 1.77, "HSE06+rVV10": 1.83, "rev-vdW-DF2": 2.0, "RPBE": 2.11}, {"member": "monolayer 1T-SnS₂", "note": "The finer k-mesh moved r²SCAN+rVV10's barrier from 3.25 to 3.65 eV, so it probably depends on the cell's size too. On that mesh the guest leaves a band partly filled, which at this coverage costs an energy that a lone atom wouldn't pay.", "r²SCAN+rVV10": 3.65, "HSE06+rVV10": 3.65, "rev-vdW-DF2": 3.23, "RPBE": 3.19}, {"member": "monolayer 1T-TiS₂", "note": "In r²SCAN+rVV10 the cell's moment is 0 μB at the upper landing and 3 at the top, so the barrier assumes that the spin changes freely on the way.", "r²SCAN+rVV10": 4.42, "HSE06+rVV10": 4.13, "rev-vdW-DF2": 4.5, "RPBE": 4.47}, {"member": "monolayer 1T-ZrS₂", "note": "The finer k-mesh moved r²SCAN+rVV10's barrier from 4.79 to 5.21 eV, so it probably depends on the cell's size too. On that mesh the guest leaves a band partly filled, which at this coverage costs an energy that a lone atom wouldn't pay.", "r²SCAN+rVV10": 5.21, "HSE06+rVV10": 5.19, "rev-vdW-DF2": 4.93, "RPBE": 4.77}, {"member": "monolayer GaS", "r²SCAN+rVV10": 2.92, "HSE06+rVV10": 2.82, "rev-vdW-DF2": 3.3, "RPBE": 3.6}, {"member": "monolayer GaSe", "r²SCAN+rVV10": 1.98, "HSE06+rVV10": 1.85, "rev-vdW-DF2": 2.37, "RPBE": 2.66}, {"member": "monolayer InSe", "note": "The finer k-mesh moved r²SCAN+rVV10's binding energy from 1.37 to 1.10 eV, so it probably depends on the cell's size too. On that mesh the guest leaves a band partly filled, which at this coverage costs an energy that a lone atom wouldn't pay. The finer k-mesh moved r²SCAN+rVV10's barrier from 1.84 to 1.59 eV, so it probably depends on the cell's size too. On that mesh the guest leaves a band partly filled, which at this coverage costs an energy that a lone atom wouldn't pay.", "r²SCAN+rVV10": 1.59, "HSE06+rVV10": 1.58, "rev-vdW-DF2": 1.93, "RPBE": 2.01}, {"member": "monolayer h-BN", "r²SCAN+rVV10": 9.01, "HSE06+rVV10": 9.28, "rev-vdW-DF2": 8.98, "RPBE": 8.74}]}, {"quantity": "the atom's binding energy in the deepest minimum that was found at the opening with the sheet's atoms in their places, from the free atom (positive where it binds), in eV", "methods_and_checks": ["Plane-wave PAW DFT in our DFT code, on a neutral, free-standing sheet. r²SCAN+rVV10 (in TaS₂ and NbS₂, rev-vdW-DF2) relaxed the minima and paths, which the learned potential PET-MAD-S 1.6 proposed, and the other functionals are single points at its structures. The barriers are unchecked, as we found no measured one for a metal's passage through a known opening. Against related measurements, mostly on supported sheets or bulk crystals, r²SCAN+rVV10 missed two of our marks. Taking a top under the free atom's energy plus 0.3 eV as passable, it gave 4 of 5 reported outcomes (3 of them inferred with DFT's help), but not the only one that was blocked, Au at bilayer silica. For K on graphene it gave a binding 46% (0.46 eV) stronger, and a height just over 7% lower, than those on graphite, against marks of 25% and 7%. It met our marks on 6 bond lengths in graphene's holes (1.2% off on average; 4 are EXAFS fits of N-doped carbon powders) and on adatoms' sites and magnetism (5 of 6 right, but not Co's site). The search can miss a lower path or minimum. A second one, with other random starts and twice the effort, moved 5 of 58 random cases' barriers by over 0.1 eV: one down by 0.4 eV (53%), and four up by 8 to 14%. Another learned potential led DFT to a barrier over 0.1 eV lower in 2 of 27 (by 4 to 5%), and to such a deeper minimum in 1 of 28 (by 7% of its binding). Cells about twice as large moved 10 barriers by 0.05 eV on average (1.5% of their mean, but 45% of the smallest), and their binding energies by up to 7%, though the cases that depend most on the k-mesh weren't among them. In 4 cases VASP, on the same structures, differed by up to 0.02 eV in the barrier (at most 8%) and up to 0.13 eV in the binding energy (29% of that one)."], "members": [{"member": "graphene", "note": "The finer k-mesh moved r²SCAN+rVV10's binding energy from 0.74 to 0.94 eV, so it probably depends on the cell's size too.", "r²SCAN+rVV10": 0.94, "HSE06+rVV10": 0.94, "rev-vdW-DF2": 0.94, "RPBE": 0.37}, {"member": "hexagonal bilayer SiO₂", "r²SCAN+rVV10": 0.23, "HSE06+rVV10": 0.21, "rev-vdW-DF2": 0.21, "RPBE": -0.16}, {"member": "monolayer 1H-MoSe₂", "r²SCAN+rVV10": 1.21, "HSE06+rVV10": 1.32, "rev-vdW-DF2": 1.07, "RPBE": 0.48}, {"member": "monolayer 1H-MoS₂", "r²SCAN+rVV10": 1.4, "HSE06+rVV10": 1.49, "rev-vdW-DF2": 1.27, "RPBE": 0.67}, {"member": "monolayer 1H-MoTe₂", "r²SCAN+rVV10": 1.27, "HSE06+rVV10": 1.45, "rev-vdW-DF2": 1.15, "RPBE": 0.6}, {"member": "monolayer 1H-TaS₂", "rev-vdW-DF2": 3.19, "r²SCAN+rVV10": 3.04, "RPBE": 2.58}, {"member": "monolayer 1H-WSe₂", "r²SCAN+rVV10": 0.91, "HSE06+rVV10": 0.92, "rev-vdW-DF2": 0.93, "RPBE": 0.39}, {"member": "monolayer 1T-HfSe₂", "note": "The finer k-mesh moved r²SCAN+rVV10's barrier from 4.12 to 4.72 eV, so it probably depends on the cell's size too. On that mesh the guest leaves a band partly filled, which at this coverage costs an energy that a lone atom wouldn't pay.", "r²SCAN+rVV10": 2.17, "HSE06+rVV10": 2.19, "rev-vdW-DF2": 2.21, "RPBE": 1.7}, {"member": "monolayer 1T-HfS₂", "note": "The finer k-mesh moved r²SCAN+rVV10's barrier from 5.31 to 5.75 eV, so it probably depends on the cell's size too. On that mesh the guest leaves a band partly filled, which at this coverage costs an energy that a lone atom wouldn't pay.", "r²SCAN+rVV10": 2.23, "HSE06+rVV10": 2.21, "rev-vdW-DF2": 2.28, "RPBE": 1.76}, {"member": "monolayer 1T-PtSe₂", "note": "In its deepest minimum the guest has opened a bond of the sheet, and pushed one Pt 1.5 Å from its site. That minimum still counts, as each atom keeps at least half of its bonds. The finer k-mesh moved r²SCAN+rVV10's binding energy from 2.27 to 1.97 eV, so it probably depends on the cell's size too.", "r²SCAN+rVV10": 1.97, "HSE06+rVV10": 1.95, "rev-vdW-DF2": 1.59, "RPBE": 0.99}, {"member": "monolayer 1T-PtS₂", "r²SCAN+rVV10": 2.02, "HSE06+rVV10": 1.96, "rev-vdW-DF2": 1.59, "RPBE": 0.97}, {"member": "monolayer 1T-SnS₂", "note": "In r²SCAN+rVV10 a minimum with an atom of the sheet out of its place lies 0.2 eV deeper. The finer k-mesh moved r²SCAN+rVV10's barrier from 3.25 to 3.65 eV, so it probably depends on the cell's size too. On that mesh the guest leaves a band partly filled, which at this coverage costs an energy that a lone atom wouldn't pay.", "r²SCAN+rVV10": 2.28, "HSE06+rVV10": 2.23, "rev-vdW-DF2": 2.4, "RPBE": 1.79}, {"member": "monolayer 1T-TiS₂", "r²SCAN+rVV10": 2.97, "HSE06+rVV10": 2.79, "rev-vdW-DF2": 2.9, "RPBE": 2.38}, {"member": "monolayer 1T-ZrS₂", "note": "The finer k-mesh moved r²SCAN+rVV10's barrier from 4.79 to 5.21 eV, so it probably depends on the cell's size too. On that mesh the guest leaves a band partly filled, which at this coverage costs an energy that a lone atom wouldn't pay.", "r²SCAN+rVV10": 2.48, "HSE06+rVV10": 2.42, "rev-vdW-DF2": 2.49, "RPBE": 1.99}, {"member": "monolayer GaS", "r²SCAN+rVV10": 0.8, "HSE06+rVV10": 0.83, "rev-vdW-DF2": 0.93, "RPBE": 0.41}, {"member": "monolayer GaSe", "r²SCAN+rVV10": 0.8, "HSE06+rVV10": 0.83, "rev-vdW-DF2": 0.94, "RPBE": 0.43}, {"member": "monolayer InSe", "note": "The finer k-mesh moved r²SCAN+rVV10's binding energy from 1.37 to 1.10 eV, so it probably depends on the cell's size too. On that mesh the guest leaves a band partly filled, which at this coverage costs an energy that a lone atom wouldn't pay. The finer k-mesh moved r²SCAN+rVV10's barrier from 1.84 to 1.59 eV, so it probably depends on the cell's size too. On that mesh the guest leaves a band partly filled, which at this coverage costs an energy that a lone atom wouldn't pay.", "r²SCAN+rVV10": 1.1, "HSE06+rVV10": 1.13, "rev-vdW-DF2": 1.37, "RPBE": 0.75}, {"member": "monolayer h-BN", "r²SCAN+rVV10": 0.32, "HSE06+rVV10": 0.3, "rev-vdW-DF2": 0.29, "RPBE": -0.1}], "agreement": {"margin": 0.1, "all methods": {"on_each_member's_sign": {"agree": 16, "disagree": 1, "too_close_to_tell": 1}, "on_each_pair's_order": {"agree": 132, "disagree": 2, "too_close_to_tell": 19}}, "rev-vdW-DF2 against r²SCAN+rVV10": {"on_each_member's_sign": {"agree": 18, "disagree": 0}, "on_each_pair's_order": {"agree": 137, "disagree": 2, "too_close_to_tell": 14}, "mean_difference": -0.0217, "mean_absolute_difference_as_percent_of_the_mean_size": 8.0, "mean_absolute_difference_in_changes_between_members_as_percent_of_their_mean_size": 19.5}, "RPBE against r²SCAN+rVV10": {"on_each_member's_sign": {"agree": 16, "disagree": 1, "too_close_to_tell": 1}, "on_each_pair's_order": {"agree": 133, "disagree": 2, "too_close_to_tell": 18}, "mean_difference": -0.563, "mean_absolute_difference_as_percent_of_the_mean_size": 36.0, "mean_absolute_difference_in_changes_between_members_as_percent_of_their_mean_size": 21.6}, "HSE06+rVV10 against r²SCAN+rVV10": {"on_each_member's_sign": {"agree": 17, "disagree": 0}, "on_each_pair's_order": {"agree": 125, "disagree": 0, "too_close_to_tell": 11}, "mean_difference": 0.00412, "mean_absolute_difference_as_percent_of_the_mean_size": 3.7, "mean_absolute_difference_in_changes_between_members_as_percent_of_their_mean_size": 9.2}}}]}